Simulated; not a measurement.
{"formula": "CaLaRu2Ge2", "space_group": "P4mm", "property": "orbital make-up of the electronic states", "method": {"name": "r²SCAN, with Löwdin's projections of the states", "program": "our DFT code", "known_error": "In our tests on 61 crystals, our DFT code and VASP agreed within 0.05 eV on a centre and 1 point on a share nine times in ten, but another choice of orbitals often changes a share by 10 to 60% of itself, and typically moves a centre by 0.1 eV, or by 0.3 for an early metal's d and 0.7 for a metal's p."}, "notes": ["Our DFT code projects the states on free atoms' orbitals, made orthogonal by Löwdin's method, and our own script averages over energy, so counts and shares are approximate.", "A shell's centre is the mean energy of the middle 80% of its filled states, over all its element's atoms, and its marks are the means around their 10% and 90% points. Its count includes its share of the bonds, so a formally empty shell has one too.", "Energies are from the Fermi level, and states are counted down to −12 eV, or −17 for La 5d, Ge 4s and Ge 4p. A shell may have gaps between its marks, so its centre is a mean and needn't be a level. Weight in a distant band can pull a mark far out, and the centre too.", "Densities of states are of both spins, and are converged to about 5%, except beside narrow peaks and in dips. Those at the Fermi level are averaged over about 0.1 eV, so beside a steep edge they take in its tail.", "The rest of the states lies in shells that aren't named, such as most elements' outer s, or in no orbital, as between the atoms. Most metals' empty p shells aren't projected on, so their neighbours' counts and shares take in part of that weight.", "The empty d shell of Ca is projected on for the shares, and not for the counts.", "The d shells of Ca and La are wide enough to take in part of the neighbours' states, so their weight in the filled states and at the Fermi level can be too high.", "The f shell of La is empty in the free atom, so its count is mixed in from other states, and its weight in the filled states and at the Fermi level depends much on the projection."], "values": {"filled_shells": {"La 5d": {"electrons_per_atom": 2.2, "centre_eV": -2.35, "lower_mark_eV": -6.7, "upper_mark_eV": -0.4}, "La 4f": {"electrons_per_atom": 0.2, "centre_eV": -1.81, "lower_mark_eV": -4.4, "upper_mark_eV": -0.3}, "Ru 4d": {"electrons_per_atom": 7.5, "centre_eV": -2.35, "lower_mark_eV": -4.5, "upper_mark_eV": -0.9}, "Ge 4s": {"electrons_per_atom": 1.4, "centre_eV": -9.12, "lower_mark_eV": -9.7, "upper_mark_eV": -5.7}, "Ge 4p": {"electrons_per_atom": 3.0, "centre_eV": -3.13, "lower_mark_eV": -4.6, "upper_mark_eV": -1.0}}, "states_at_the_fermi_level_per_eV_per_atom": 0.61, "mean_states_per_eV_per_atom_in_ranges_from_the_fermi_level": {"−1.5 to 0 eV": 0.8, "−0.3 to 0 eV": 0.47, "0 to 0.3 eV": 0.64, "0 to 1.5 eV": 0.71}, "shares_at_the_fermi_level_percent": {"Ru 4d": 28, "La 5d": 27, "Ge 4p": 19, "Ca 3d": 15, "La 4f": 2, "Ge 4s": 1, "the rest": 9}, "states_at_the_fermi_level_per_eV_per_atom_of_its_element": {"Ca 3d": 0.54, "La 5d": 0.98, "La 4f": 0.083, "Ru 4d": 0.52, "Ge 4s": 0.014, "Ge 4p": 0.35}}, "structure": {"cell": {"a": 4.345, "c": 6.802}, "sites": [["Ca", "1a", 0, 0, 0], ["La", "1b", 0.5, 0.5, 0.3777], ["Ru", "2c", 0.5, 0, 0.6919], ["Ge", "1a", 0, 0, 0.5078], ["Ge", "1b", 0.5, 0.5, 0.8735]], "relaxed_in": "r²SCAN", "starting_structure": "a calculated one from the Open Quantum Materials Database"}, "ground_state": {"method": "r²SCAN", "program": "our DFT code", "energy_above_hull_meV_per_atom": 0, "magnetic_order": "none"}, "notes_on_the_results": {"notes": ["Within 1.5 eV of the Fermi level the density of states, per eV and atom and averaged over about 0.1 eV, is highest (1.61) at −1.20 eV. It stays above half of that from −1.83 to −0.93 eV, which reaches beyond those 1.5 eV. Within 1.5 eV of the Fermi level it is lowest (0.35) at +0.70 eV."]}, "run_times": {"this_property": ["Our DFT code, r²SCAN single point with density of states, 2 runs (6 atoms, 320 k-points, 2,250-point k-mesh for the density of states): 65 to 68 s each on 4 vCPUs (AMD EPYC).", "Of these, the runs added for the analysis of the shells (methods run: r²SCAN) used 4.5 vCPU-minutes.", "Of these, the runs added for the analysis of the Fermi level (methods run: r²SCAN) used 4.3 vCPU-minutes.", "A calculation may also rest on runs that weren't added for it."]}}